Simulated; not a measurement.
{"formula": "Sr3Pd2As3", "space_group": "Cmcm", "property": "relaxed structure and formation energy", "method": {"name": "r²SCAN+rVV10", "program": "dft"}, "notes": ["A learned potential took the relaxation's first steps, and DFT finished it. No distortion of lower symmetry was looked for, except any that an order of spins or orbitals brings, so the crystal may be unstable against one.", "The hull is built from a list of measured and predicted phases of these elements, in the same method. Most of those were relaxed by a learned potential and then loosely by DFT, which in a few left the potential's cell as it was.", "In our tests the cohesive energies of 22 transition metals missed by 0.4 eV per atom on average, and a compound carries its elements' errors in proportion.", "The states at the Fermi level are averaged over about 0.1 eV.", "A label such as Sr1 counts that element's sites, in the structure's order.", "Our list of phases has no other structure of this formula, so none was compared."], "structure": {"cell": {"a": 4.333, "b": 11.256, "c": 15.919}, "sites": [["Sr", "4c", 0, 0.0686, 0.25], ["Sr", "8f", 0, 0.3575, 0.0934], ["Pd", "8f", 0, 0.3544, 0.6204], ["As", "4c", 0, 0.7808, 0.25], ["As", "8f", 0, 0.0808, 0.0534]], "relaxed_in": "r²SCAN+rVV10", "before_relaxation": {"source": "a calculated one from the Alexandria database", "space_group": "Cmcm", "cell": {"a": 4.391, "b": 11.394, "c": 16.12}, "sites": [["Sr", "4c", 0, 0.0669, 0.25], ["Sr", "8f", 0, 0.3564, 0.0924], ["Pd", "8f", 0, 0.3554, 0.6207], ["As", "4c", 0, 0.7784, 0.25], ["As", "8f", 0, 0.0799, 0.0545]]}}, "values": {"formation_energy_eV_per_atom": -1.108, "energy_above_hull_meV_per_atom": 25, "cohesive_energy_eV_per_atom": 4.1, "band_gap_eV": 0.0, "states_at_fermi_level_per_eV_per_atom": 0.27, "unenhanced_sommerfeld_coefficient_mJ_per_K2_per_mol_of_atoms": 0.64, "density_g_per_cm3": 5.99, "volume_Å3_per_atom": 24.26, "magnetic_order": "none", "dimensions_of_bonding": 3, "is_polar": false, "nearest_neighbours_Å": {"As–As": 2.49, "Pd–As": 2.52, "Sr–Pd": 3.11, "Sr–As": 3.13}, "neighbours": {"Sr1": "4 Pd at 3.11 Å and 5 As (2 at 3.13, 2 at 3.22 and 1 at 3.24 Å)", "Sr2": "7 As at 3.18 to 3.41 Å and 4 Pd (2 at 3.25, 1 at 3.27 and 1 at 3.40 Å)", "Pd": "3 As (2 at 2.52 and 1 at 2.56 Å) and 5 Sr (2 at 3.11, 2 at 3.25 and 1 at 3.27 Å) [PdAs₃ trigonal plane]", "As1": "2 Pd at 2.56 Å (107° apart) and 7 Sr (2 at 3.22, 1 at 3.24 and 4 at 3.41 Å)", "As2": "1 As at 2.49 Å, 2 Pd at 2.52 Å and 6 Sr at 3.13 to 3.38 Å"}, "lowest_mixture_of_other_formulas": [{"formula": "SrPdAs", "space_group": "I4_1md", "share_of_atoms": 0.75, "formation_energy_eV_per_atom": -1.079, "structure_is_from": "OQMD"}, {"formula": "SrAs", "space_group": "P-62m", "share_of_atoms": 0.25, "formation_energy_eV_per_atom": -1.297, "structure_is_from": "the Materials Project"}], "energy_above_that_mixture_meV_per_atom": 25}, "notes_on_the_results": {"notes": ["Through its 5 As, Sr1 shares faces with 2 Sr, edges with 4 Sr and 4 Pd, and corners with 14 Sr (Sr–As–Sr 84 to 138°) and 2 Pd. Through its 7 As, Sr2 shares faces with 4 Sr, edges with 7 Sr and 4 Pd, and corners with 10 Sr and 6 Pd. Through its 3 As, Pd shares edges with 6 Sr, and corners with 7 Sr and 3 Pd (Pd–As–Pd 107 to 118°).", "The formation energy is relative to fcc Sr (ferromagnetic in r²SCAN+rVV10, unlike the real metal; the moments lower that metal by about 8 meV per Sr atom), fcc Pd (ferromagnetic in r²SCAN+rVV10, unlike the real metal; the moments lower that metal by about 10 meV per Pd atom) and grey As.", "The relaxed crystal is itself among the listed phases, one from Alexandria.", "No moments survive from a start with parallel spins.", "Its electrons could fill whole bands, but these overlap the next by at least 1.82 eV."], "on_the_method": {"known_error": "On compounds with a large volume per atom in our tests, it missed measured formation enthalpies by 0.06 eV per atom and volumes by 1.7% on average. Its competing phases and elements may have used any of our builds. Put on one zero, their energies agreed within 0.13 meV per atom in nine of ten, but about one magnetic run in fifty ended in another state."}}, "run_times": {"relaxation_and_ground_state": ["The learned potential PET-MAD, first guess at the structure, which DFT may not use (16 atoms): 22 s on 4 vCPUs (AMD EPYC).", "r²SCAN+rVV10 single point, 2 runs (16 atoms): 29 s (24 k-points, spin-polarised) and 39 s (96 k-points, light settings) on 4 vCPUs (Intel Xeon).", "r²SCAN+rVV10 single point, 2 runs (16 atoms): 11 s (288 k-points) and 17 s (96 k-points, spin-polarised, light settings) on 16 vCPUs.", "r²SCAN+rVV10 relaxation, 2 runs (16 atoms): 37 s (288 k-points, 4 steps) and 86 s (120 k-points, 7 steps) on 16 vCPUs (Intel Xeon).", "r²SCAN+rVV10 single point with band energies (16 atoms, 120 k-points, bands at 130 k-points): 15 s on 16 vCPUs (AMD EPYC).", "Together these used 50 vCPU-minutes."]}}